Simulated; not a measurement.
{"formula": "K2AlF5·H2O", "space_group": "Cmcm", "property": "point defect", "of": {"defect": "Al vacancy"}, "method": {"name": "r²SCAN supercell at one k-point, searched from several starting structures in PBEsol, corrected for its size, and set against HSE06's band edges", "program": "VASP 6.6.1, with our DFT code for the band edges and the permittivity, and pydefect 0.10.1 for the correction"}, "notes": ["Charges from +1 to −3 were calculated, in a supercell of 88 atoms whose images lie 11.0 Å apart. There, at one mean-value k-point, away from Γ, VASP relaxed 22 defect structures with PBEsol, and then, with r²SCAN, the best at each charge that the defect held. A relaxation stops, often at its first step in the second functional, once it is predicted to gain under 4 meV more in the first or 8 meV in the second, and that gain is counted. One that runs out of steps may have up to 50 meV left. The size correction (after Kumagai and Oba) uses a static permittivity of 5.5 to 6.1 by axis.", "Only the nearest neighbours are listed, so longer bonds may be left out.", "The remaining notes are on the crystal's structure and ground state.", "The gap in r²SCAN is typically 20 to 30% too narrow, by our tests."], "caution": "Some of these results are doubtful; see the notes after them.", "structure": {"cell": {"a": 9.045, "b": 7.992, "c": 7.489}, "sites": [["K", "8g", 0.2161, 0.2809, 0.25], ["Al", "4a", 0, 0, 0], ["O", "4c", 0, 0.5315, 0.25], ["H", "8f", 0, 0.3938, 0.6474], ["F", "4c", 0, 0.0016, 0.25], ["F", "8e", 0.1967, 0, 0], ["F", "8f", 0, 0.2238, 0.5]], "relaxed_in": "r²SCAN", "starting_structure": "a measured one from the Crystallography Open Database"}, "values": {"stable_charges": null, "transition_levels": null, "formation_energy_with_fermi_level_at_valence_band_top_eV": null, "formation_energy_with_fermi_level_in_mid_gap_eV": null}, "ground_state": {"method": "r²SCAN", "program": "our DFT code", "energy_above_hull_meV_per_atom": 0, "magnetic_order": "none"}, "notes_on_the_results": {"notes": ["The band edges are HSE06's, by our DFT code, 8.4 eV apart. Aligned by the mean electrostatic potential, HSE06's valence-band top lies 0.98 eV below r²SCAN's, and its conduction-band bottom 0.27 eV above r²SCAN's, whose gap is 7.11 eV with the supercell's settings. Unless it is said below, a deep level stays put while those edges move, so its depth changes by that edge's shift.", "The defect's levels aren't settled, since at a charge of 0 and −1 a run didn't finish or didn't settle.", "The study goes on without counting those runs of the defect, so none of the numbers below is settled. That leaves no calculated state at a charge of 0, though one there may be stable. It may lie far lower, so any formation energy below may be far too high, and any charge beyond those that were calculated is a guess. As the Fermi level rises through the gap, the defect's charge goes from 0 to −2, then −3. (0/−2) isn't settled: at a charge of 0, a state that holds its hole may be missing. (−2/−3) lies 4.29 eV above the valence-band top and 4.06 eV below the conduction-band bottom: its hole traps itself on a single O (one with 2 H and 4 K neighbours). That comes from the closed shell's own orbital, counted from the band edge, which avoids the self-interaction that spreads such a carrier. This level moves with that edge, so HSE06's shift is no part of its depth. It isn't known whether the defect can turn positive.", "At a charge of −3, one F atom nearby moves 1.0 Å away from the site, and then has 2 H at 1.66 Å, while 3 other F atoms move 0.6 to 1.0 Å away from the site. At a charge of −1, one F atom nearby moves 1.1 Å away from the site, and then has 2 H at 1.67 to 1.69 Å, while 2 other F atoms move 0.9 Å, and two F have formed a bond of 1.70 Å. At a charge of −2 the defect has the trapped hole. 92% of its orbital is on one O. The O's 2 bonds to H, of 0.97 to 1.02 Å, lengthen by between 0.03 and 0.40 Å, and its 4 bonds to K, of 2.81 to 3.10 Å, lengthen by between 0.00 and 0.56 Å. The O moves 0.33 Å relative to those neighbours. Another bond of 1.43 Å, between one F and one H, shortens by 0.44 Å.", "Formation energy, not settled: 2.39 eV with the Fermi level in mid-gap (10.27 eV or less at the valence-band top and −10.02 eV at the conduction-band bottom), under the conditions of growth that favour the defect most, with a chemical potential, counted from the element at 0 K, of −8.35 eV for Al, in equilibrium with O₂ gas at 1000 K and 1 bar, solid K₂AlF₅ (structure by analogy), solid KHF₂ from the Materials Project and solid (H₃O)₂KAlF₆ from the Materials Project. Under the conditions that favour it least, it costs 2.49 eV more. Where the energy is below zero, the defect would form until it had moved the Fermi level.", "At a charge of −2 the defect can capture an electron from the conduction-band bottom, which frees 4.06 eV. Its luminescence isn't settled, since its levels aren't, so these numbers are only for information. The atoms then move, by 4.7 amu^½ Å in mass-weighted distance, and give 2.08 eV to phonons, so the emission peaks at 1.98 eV. Of that relaxation, 0.53 eV is the correction for the cell's size, mostly for the ions' polarisation beyond it. The motion and its forces are only those within the cell. By the forces that set off that motion, the phonons' mean energy is 153 meV, and so the Huang–Rhys factor is 14. That makes the band 1.33 eV wide at half its height in the cold, and 1.33 eV at 300 K. The two states' parabolas cross 0.47 eV up, which is the classical barrier to capture without light. Any error in HSE06's gap passes into these energies.", "At a charge of +1 and −1 at least one starting structure didn't settle, or rearranged the whole cell, and is left out. At a charge of −1 or above, the vacancy's holes can bond the anions around it in many ways. So further starting structures brought those anions together, or moved one towards the empty site. The most promising new structures, if any, were also relaxed in r²SCAN, and count where it finds them clearly lower. A still lower one isn't ruled out.", "These further numbers aren't settled. With a calculated band mass of 8.5 free-electron masses, a hydrogen-like model would bind the hole at a charge of 0 by roughly 3.3 eV, though it doesn't hold for so tight an orbit."], "on_the_method": {"known_error": "This sort of defect wasn't checked systematically, but donors' levels deeper than 0.1 eV were 0.4 eV from measured ones on average, and anion vacancies' 0.6 eV; formation energies were 0.5 eV off for Schottky and Frenkel pairs, nearly all in halides, and a like calculation of neutral oxygen vacancies was 0.8 eV off."}}, "run_times": {"this_property": ["Our DFT code, r²SCAN single point (22 atoms, 36 k-points): 26 s on 4 vCPUs (Intel Xeon).", "Our DFT code, HSE06 single point (22 atoms, 3×3×3 k-mesh): 17 s on 16 vCPUs (AMD EPYC).", "Our DFT code, r²SCAN single point with band energies (22 atoms, 64 k-points, bands at 4 k-points): 22 s on 4 vCPUs (Intel Xeon).", "Our DFT code, r²SCAN DFPT Γ-point phonons, permittivity and Born charges with their ground state (22 atoms, 36 k-points, further k-points of its own for the field's response): 30 s on 16 vCPUs (AMD EPYC).", "pydefect, finite-size charge corrections, 19 runs: 1 to 4 s each on 4 vCPUs, summing to 44 s.", "Its runs, timed or not, include those on the perfect crystal, and any on an element, but not those behind its hull of competing phases."]}}